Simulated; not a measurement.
{"formula": "Na2AuBi", "space_group": "Cmcm", "property": "Seebeck coefficient against doping and temperature", "of": {"carriers": "holes"}, "method": {"name": "Boltzmann equation at a constant relaxation time, on HSE06's bands with spin–orbit coupling, as our own script fitted them to its levels and r²SCAN's", "program": "The DFT code and BoltzTraP2 26.3.1", "known_error": "In our tests on 16 doped crystals with gaps under 1 eV in r²SCAN, it missed 66 measured coefficients by 20 μV/K in the median, and nine in ten by under 70."}, "notes": ["BoltzTraP2 interpolated the bands from 653 k-points that symmetry leaves distinct, and misses further points near the edges by about 1 meV.", "Each mass is that of one parabolic band with as many holes and the same conductivity or Seebeck coefficient. Those are of the holes alone, and count the undoped crystal's own among them.", "While one sign of carrier conducts, the coefficient depends on how the relaxation time changes with energy, and not on its length. The second set of values has scattering in proportion to the density of states, which in doped crystals missed measurements by more, nearly always falling short, and sometimes had the wrong sign.", "Doping only moves the Fermi level in the static crystal's bands, which is crude at 10²¹ per cm³. Phonon drag and polarons are left out, and whether the crystal can be so doped or so heated isn't calculated.", "The remaining notes are on the crystal's structure and ground state.", "The ground state's two gaps alone don't show whether spin–orbit coupling has inverted the bands.", "Without spin–orbit coupling, the gap in r²SCAN+rVV10 of a compound of Pb, Bi or Po can be far wider than the real one, as it is in PbTe and Bi₂Te₃.", "With spin–orbit coupling a gap in r²SCAN+rVV10 is usually too narrow, unless the bands are inverted, so it needn't be nearer the real one than the gap without."], "caution": "Some of these results are doubtful; see the notes after them.", "structure": {"cell": {"a": 9.35, "b": 7.644, "c": 5.822}, "sites": [["Na", "8g", 0.1798, 0.3265, 0.25], ["Au", "4a", 0, 0, 0], ["Bi", "4c", 0, 0.6913, 0.25]], "relaxed_in": "r²SCAN+rVV10", "starting_structure": "a calculated one from the Materials Project"}, "values": {"net_doping_per_cm3": [1e+18, 1e+19, 1e+20, 1e+21], "seebeck_coefficient_microvolt_per_K": {"300 K": [450, 257, 98, 55], "600 K": [173, 354, 194, 88], "900 K": [-15, 160, 254, 113]}, "seebeck_coefficient_with_scattering_by_density_of_states_microvolt_per_K": {"300 K": [398, 206, 46, 12], "600 K": [2, 267, 108, 14], "900 K": [-140, -13, 148, 33]}, "seebeck_coefficient_by_axis_microvolt_per_K": {"a": {"300 K": [439, 244, 76, 38], "600 K": [82, 312, 149, 64], "900 K": [-99, 60, 202, 86]}, "b": {"300 K": [530, 337, 192, 106], "600 K": [167, 544, 377, 151], "900 K": [82, 300, 392, 175]}, "c": {"300 K": [451, 257, 98, 37], "600 K": [188, 348, 182, 63], "900 K": [-16, 153, 233, 86]}}, "conductivity_over_relaxation_time_1e18_per_ohm_m_s": {"300 K": [0.15, 1.4, 11, 71], "600 K": [0.27, 1.1, 9.6, 65], "900 K": [1.6, 1.7, 8.0, 58]}, "conductivity_over_relaxation_time_by_axis_1e18_per_ohm_m_s": {"a": {"300 K": [0.063, 0.61, 4.2, 12], "600 K": [0.11, 0.39, 3.0, 11], "900 K": [0.58, 0.57, 2.1, 10]}, "b": {"300 K": [0.007, 0.072, 0.96, 56], "600 K": [0.051, 0.18, 2.2, 54], "900 K": [0.54, 0.62, 3.6, 52]}, "c": {"300 K": [0.37, 3.6, 29, 150], "600 K": [0.65, 2.7, 23, 130], "900 K": [3.6, 3.9, 18, 110]}}, "undoped_seebeck_coefficient_microvolt_per_K": {"300 K": 26, "600 K": -22, "900 K": -37}, "undoped_seebeck_coefficient_with_scattering_by_density_of_states_microvolt_per_K": {"300 K": -155, "600 K": -161, "900 K": -152}, "undoped_seebeck_coefficient_by_axis_microvolt_per_K": {"a": {"300 K": -83, "600 K": -103, "900 K": -116}, "b": {"300 K": -476, "600 K": -87, "900 K": 52}, "c": {"300 K": 70, "600 K": -1, "900 K": -37}}, "undoped_conductivity_over_relaxation_time_1e18_per_ohm_m_s": {"300 K": 0.0023, "600 K": 0.26, "900 K": 1.6}, "undoped_conductivity_over_relaxation_time_by_axis_1e18_per_ohm_m_s": {"a": {"300 K": 0.0012, "600 K": 0.11, "900 K": 0.59}, "b": {"300 K": 0.00025, "600 K": 0.052, "900 K": 0.54}, "c": {"300 K": 0.0056, "600 K": 0.61, "900 K": 3.6}}, "undoped_carriers_of_each_sign_per_cm3": {"300 K": 7900000000000000.0, "600 K": 1.1e+18, "900 K": 7.7e+18}, "fermi_level_below_the_valence_band_top_eV": {"300 K": [-0.08, -0.01, 0.08, 0.27], "600 K": [-0.19, -0.09, 0.04, 0.25], "900 K": [-0.22, -0.18, -0.02, 0.23]}, "conductivity_mass_in_electron_masses": {"300 K": [0.19, 0.2, 0.25, 0.4], "600 K": [0.26, 0.26, 0.29, 0.44], "900 K": [0.33, 0.34, 0.36, 0.49]}, "seebeck_mass_in_electron_masses": {"300 K": [0.72, 0.72, 0.76, 1.9], "600 K": [0.87, 0.88, 0.98, 1.5], "900 K": [1.1, 1.1, 1.2, 1.4]}, "highest_power_factor_over_relaxation_time_1e10_W_per_m_K2_s": {"300 K": 23, "600 K": 53, "900 K": 79}, "doping_at_that_power_factor_per_cm3": {"300 K": 8e+20, "600 K": 7e+20, "900 K": 6e+20}, "seebeck_coefficient_at_that_power_factor_microvolt_per_K": {"300 K": 63, "600 K": 105, "900 K": 145}, "with_a_coefficient_of_at_least_100_microvolt_per_K": {"highest_power_factor_over_relaxation_time_1e10_W_per_m_K2_s": {"300 K": 12}, "doping_at_that_power_factor_per_cm3": {"300 K": 4e+19}, "seebeck_coefficient_at_that_power_factor_microvolt_per_K": {"300 K": 152}}, "gap_of_these_bands_eV": 0.39}, "ground_state": {"method": "r²SCAN+rVV10", "program": "dft", "energy_above_hull_meV_per_atom": 0, "magnetic_order": "none"}, "notes_on_the_results": {"notes": ["The bands are r²SCAN's, corrected by a fit to HSE06's own levels at 38 k-points. Near the edges the fit misses a point that is left out of it by about 7 meV, on average.", "The bands have a gap of 0.39 eV, against a gap of 0.26 eV in r²SCAN with spin–orbit coupling. HSE06 was made self-consistent on a thin k-mesh, which can widen a narrow gap by about 0.05 eV.", "Within 0.3 eV of their top, the valence bands have maxima at the zone-boundary point k = (1, 0, 0) (one valley) and at a point near k = (0.23, 0.4, 0.37) (2 valleys, 0.23 eV lower). Here k is in the reciprocal axes of the conventional cell. Valleys with a barrier of under 15 meV between them count as one.", "The undoped crystal's own electrons and holes change the coefficient by 10 μV/K or more up to 10¹⁹ per cm³ at 600 K and up to 10¹⁹ at 900 K, and the second set's often at heavier doping and lower temperature too. Those values, of which some even have their sign reversed, hang on the gap, and on giving electrons and holes the same relaxation time.", "The undoped values hang on the gap, and the coefficient above all on the assumption that electrons and holes have the same relaxation time. At 300 K the two sets disagree even in its sign, so the bands alone don't settle it. At 300 K they hold only for a perfect crystal, since a real one's defects can outnumber so few carriers.", "The values without an axis are for grains of all orientations side by side. It can conduct under 5% as well along b as it does at best, so the coefficient there is of little use, and a few carriers of the other sign can set it.", "The highest power factor is sought among the dopings of 10¹⁷ to 10²¹ per cm³ that give the coefficient the carriers' own sign, and leave the Fermi level within 0.5 eV of the gap. At 300 K its coefficient is under 100 μV/K in size, so the carriers' own conduction of heat would leave a poor thermoelectric.", "The remaining notes are on the crystal's structure and ground state.", "Learned potentials relaxed some other structures of this formula and put them higher, and DFT didn't calculate them, so one may still be lower."]}, "run_times": {"this_property": ["r²SCAN single point, 2 runs (8 atoms): 6 s (48 k-points) and 14 s (180 k-points) on 4 vCPUs (AMD EPYC).", "r²SCAN single point with band energies, 5 runs (8 atoms, 120 k-points): from 10 s (bands at 10 k-points) to 22 s (bands at 119 k-points) on 4 vCPUs (AMD EPYC), summing to 75 s.", "r²SCAN+SOC single point with band energies, 10 runs (8 atoms, 105 k-points): from 7 s (bands at 18 k-points) to 49 s (bands at 129 k-points) on 16 vCPUs, summing to 3.4 min.", "Gaussian-process model of a hybrid's correction to the bands, 3 runs: 2 s each on 4 vCPUs (AMD EPYC), summing to 6 s.", "HSE06+SOC single point with band energies, 2 runs (8 atoms, 3×3×3 k-mesh, light settings): 50 s (bands at 12 k-points) and 62 s (bands at 18 k-points) on 16 vCPUs (AMD EPYC).", "BoltzTraP2, band interpolation and Boltzmann transport (8 atoms, 6 bands, 653 irreducible k-points): 17 s on 4 vCPUs (AMD EPYC).", "BoltzTraP2, band interpolation and search for valleys (8 atoms, 6 bands, 653 irreducible k-points): 15 s on 4 vCPUs (AMD EPYC).", "Together these used 93 vCPU-minutes."]}}